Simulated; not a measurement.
{"formula": "Dy3GaS6", "space_group": "Cmc2_1", "property": "surface energy and band edges", "of": {"face": "(1 1 0)", "termination": "S, with Dy at 0.25 Å, S at 0.54 Å and S at 1.04 Å beneath it as cut"}, "method": {"name": "r²SCAN on a slab, with HSE06 for the band edges that are marked so", "program": "our DFT code", "known_error": "In our tests on ten faces, ionisation energies were on average 0.4 eV off in HSE06 and 0.8 in r²SCAN, and up to 1.1 and 1.7 too low (MgO), and seven faces' affinities 0.3 and 0.4 eV off on average, and up to 0.9 and 1.2; the surface energy is untested."}, "notes": ["The band edges are the crystal's own, and leave out the face's states in the gap.", "The cut breaks 11.0 Dy–S (2.72 to 2.77 Å) bonds per nm², for the two new faces together.", "The band edges leave out the 4f levels of Dy, which may really lie in the gap and set the ionisation energy or the affinity.", "The slab is bare and stoichiometric. A learned potential (PET-OMat) chose its cut and starting positions, from which r²SCAN relaxed it, with its middle held. A reconstruction may have been missed.", "The remaining notes are on the crystal's structure and ground state.", "Dy is calculated as trivalent, with its 4f electrons held in the core, so their moment and levels are left out. Its PAW file is pslibrary's, regenerated with an added f projector that was set by agreement with VASP.", "The gap in r²SCAN is usually too narrow, but the 4f levels that are left out, above all Pr's and Tb's, can really lie inside a wide gap, and make the real one narrower still."], "values": {"surface_energy_J_per_m2": 0.65, "ionisation_energy_eV": 6.06, "electron_affinity_eV": 3.6, "ionisation_energy_hse06_eV": 6.42, "electron_affinity_hse06_eV": 3.39, "gap_at_face_eV": 1.6, "filled_surface_states_above_valence_top_eV": 0.86, "tensile_surface_stress_averaged_over_directions_N_per_m": 0.4, "outer_atoms_move_out_from_slab_middle_A": {"S": 0.04}}, "structure": {"cell": {"a": 10.668, "b": 13.246, "c": 6.44}, "sites": [["Dy", "4a", 0, 0.0981, 0], ["Dy", "8b", 0.1847, 0.4005, 0.0896], ["Ga", "4a", 0, 0.2992, 0.626], ["S", "4a", 0, 0.2825, 0.2764], ["S", "4a", 0, 0.4593, 0.7704], ["S", "8b", 0.1626, 0.0303, 0.2937], ["S", "8b", 0.1653, 0.2331, 0.8041]], "relaxed_in": "r²SCAN", "starting_structure": "a calculated one from the Materials Project", "slab": {"atoms": 60, "thickness_A": 24.9, "surface_cell": {"a": 6.44, "b": 8.5, "gamma": 90.0}}}, "ground_state": {"method": "r²SCAN", "program": "our DFT code", "energy_above_hull_meV_per_atom": 0, "magnetic_order_without_4f_moments": "none"}, "notes_on_the_results": {"notes": ["Another cut of this face gives 0.64 J/m²."]}, "run_times": {"this_property": ["The learned potential PET-OMat, first guess at the structure, which DFT may not use (20 atoms): 9 s on 4 vCPUs (AMD EPYC).", "The learned potential PET-OMat, screening and relaxations of candidate slabs, 4 runs (at most 128 atoms): from 52 s (1 face) to 7.1 min (13 faces) on 16 vCPUs, summing to 13 min.", "Our DFT code, r²SCAN relaxation in a fixed cell, 6 runs (6 k-points, cell with vacuum): from 19 s (40 atoms, 5 steps) to 47 s (60 atoms, 7 steps) on 16 vCPUs (AMD EPYC), summing to 3.0 min.", "Our DFT code, r²SCAN single point, 12 runs: from 19 s (40 atoms, 12 k-points, cell with vacuum) to 7.3 min (200 atoms, 4 k-points, cell with vacuum) on 16 vCPUs (AMD EPYC), summing to 24 min.", "Our DFT code, r²SCAN single point, 8 runs: from 23 s (20 atoms, 24 k-points) to 59 s (40 atoms, 8 k-points, cell with vacuum) on 4 vCPUs (AMD EPYC), summing to 5.0 min.", "Our DFT code, r²SCAN single point (200 atoms, 16 k-points, cell with vacuum): 17 min on 32 vCPUs (Intel Xeon).", "Our DFT code, r²SCAN single point with band energies, 3 runs (60 atoms, cell with vacuum): from 68 s to 95 s (both of those: 12 k-points, bands at 16 k-points) on 16 vCPUs (AMD EPYC), summing to 4.0 min.", "Our DFT code, r²SCAN single point with band energies, 2 runs (20 atoms, bands at 1 k-point): 18 s (16 k-points) and 26 s (36 k-points) on 4 vCPUs (AMD EPYC).", "Our DFT code, HSE06 single point with band energies (20 atoms, 36 k-points, bands at 3 k-points): 5.3 min on 16 vCPUs (AMD EPYC).", "Our DFT code, HSE06 single point, 3 runs (40 atoms, 4 k-points, cell with vacuum): 11 to 15 min each on 16 vCPUs (AMD EPYC), summing to 38 min.", "Together these used 33 vCPU-hours.", "These runs were for 6 cuts of its faces together."]}}